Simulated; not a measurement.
{"formula": "Cs2ZnCl4", "space_group": "Pnma", "property": "band gap", "method": {"name": "HSE06, without phonons or spin–orbit coupling, but for the values that name the coupling", "program": "dft"}, "caution": "The crystal's structure or ground state is in some doubt; see the notes after the results.", "values": {"band_gap_eV": 6.17, "gap_type": "direct", "valence_top_at": "Γ", "conduction_bottom_at": "Γ", "least_direct_gap_eV": 6.17, "band_gap_with_spin_orbit_eV": 6.15}, "structure": {"cell": {"a": 9.736, "b": 7.266, "c": 12.682}, "sites": [["Cs", "4c", 0.0255, 0.25, 0.1695], ["Cs", "4c", 0.3592, 0.25, 0.8978], ["Zn", "4c", 0.2613, 0.25, 0.5793], ["Cl", "4c", 0.1891, 0.25, 0.41], ["Cl", "4c", 0.4914, 0.25, 0.6046], ["Cl", "8d", 0.1699, -0.0028, 0.6544]], "relaxed_in": "r²SCAN+rVV10", "starting_structure": "a calculated one from the Materials Project"}, "ground_state": {"method": "r²SCAN+rVV10", "program": "dft", "energy_above_hull_meV_per_atom": 0, "band_gap_eV": 5.33, "magnetic_order": "none"}, "notes_on_the_results": {"notes": ["The gap with spin–orbit coupling is HSE06's, less the 0.02 eV that the coupling takes from the gap in r²SCAN on this structure.", "The remaining notes are on the crystal's structure and ground state.", "Learned potentials relaxed some other structures of this formula and put them higher, and DFT didn't calculate them, so one may still be lower."], "on_the_method": {"known_error": "In our tests on 19 halides to which it gave over 6 eV, HSE06 was 2 eV narrower than the measured gap on average."}}, "run_times": {"this_property": ["HSE06 single point with band energies (28 atoms, 8 k-points, bands at 4 k-points): 30 s on 32 vCPUs (AMD EPYC).", "r²SCAN single point (28 atoms, 12 k-points): 21 s on 4 vCPUs (AMD EPYC).", "r²SCAN single point (28 atoms, 54 k-points): 17 s on 16 vCPUs (AMD EPYC).", "r²SCAN single point with band energies (28 atoms, 12 k-points, bands at 47 k-points): 25 s on 16 vCPUs (AMD EPYC).", "r²SCAN single point with band energies (28 atoms, 12 k-points, bands at 4 k-points): 28 s on 4 vCPUs (AMD EPYC).", "r²SCAN+SOC single point with band energies (28 atoms, 12 k-points, with a search for the band edges over many further k-points): 41 s on 16 vCPUs (AMD EPYC).", "Together these used 41 vCPU-minutes.", "Of these, the runs added for a study of the band edges with spin–orbit coupling (methods run: r²SCAN, r²SCAN+SOC) used 25 vCPU-minutes.", "A calculation may also rest on runs that weren't added for it."]}}